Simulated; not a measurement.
{"formula": "Tl2Sn2S5", "space_group": "C2/c", "property": "Bader charges", "method": {"name": "r²SCAN+rVV10, with Bader's analysis of the density", "program": "our DFT code", "known_error": "In our tests on over 100 crystals, our DFT code's and VASP's mean charges of an element differed by 0.01 e in the median, and by about 0.3 e at most, in perchlorates, where our DFT code's match a calculation with all the electrons."}, "notes": ["A Bader charge is not an oxidation state: in a salt it's usually smaller, and in an alloy it also counts how the atoms share the space.", "Our own script averages the atoms' charges, and gives any maximum of the density on a bond between two like atoms of a non-metal or metalloid to those atoms.", "The values leave out spin–orbit coupling.", "The remaining notes are on the crystal's structure and ground state.", "The gap in r²SCAN+rVV10 is typically 20 to 30% too narrow, by our tests."], "structure": {"cell": {"a": 11.127, "b": 7.659, "c": 11.554, "beta": 108.38}, "sites": [["Tl", "8f", 0.2205, 0.3263, 0.317], ["Sn", "8f", 0.0934, 0.1577, 0.941], ["S", "4e", 0, 0.674, 0.25], ["S", "8f", 0.0128, 0.1398, 0.1155], ["S", "8f", 0.1962, 0.4515, 0.0396]], "relaxed_in": "r²SCAN+rVV10", "starting_structure": "a measured one from the Crystallography Open Database"}, "values": {"mean_charges_e": {"Tl": 0.64, "Sn": 1.62, "S": -0.9}, "mean_basin_volumes_Å3": {"Tl": 29.4, "Sn": 16.4, "S": 28.4}}, "ground_state": {"method": "r²SCAN+rVV10", "program": "our DFT code", "energy_above_hull_meV_per_atom": 10, "magnetic_order": "none"}, "run_times": {"this_property": ["Our DFT code, r²SCAN+rVV10 single point with Bader charges (18 atoms, 96 k-points): 18 s on 16 vCPUs (AMD EPYC)."]}}